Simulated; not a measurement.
{"formula": "Mn6CoNi", "space_group": "P4/mmm", "property": "electric field gradients and quadrupole couplings", "method": {"name": "r²SCAN", "program": "our DFT code", "known_error": "In our tests on 74 crystals, none a known magnet or with a U, 83 quadrupole couplings lay typically 10% from the measured ones, but small ones can be far off, and in four salts with nearly degenerate d orbitals Fe's Mössbauer splittings were mostly 1.6 to 3 times too large."}, "notes": ["The gradients are for atoms at rest. Vzz is the tensor's principal value of largest size. A coupling is the size of eQVzz/h, for the isotope's tabulated quadrupole moment Q (Stone, IAEA, INDC(NDS)-0833, 2021). A site's number counts its element's sites in the structure's order.", "The gradient at Ni is less sure than the known error says. In our repeats of gradients over 0.3 × 10²¹ V/m² that passed our other checks, our DFT code's and VASP's sizes differed by over a quarter at 17 of 48 sites of Ni and 12 of 44 of Ir, against 4% of all others.", "The remaining notes are on the crystal's structure and ground state.", "r²SCAN puts the magnetic metals Cr, Fe and Co too low in energy beside many of their compounds, so one that has been made can seem unstable, most of all where that element is among its competing phases.", "A non-collinear magnetic order, of which none was calculated, may be lower.", "r²SCAN can give a metal moments that are too large, or that the real one lacks, and can choose the wrong order.", "r²SCAN's large moments on Mn made several metals' volumes over 5% too large in our tests."], "caution": "Some of these results are doubtful; see the notes after them.", "values": {"sites": {"Mn1": {"Vzz_1e21_V_per_m2": -2.02, "asymmetry": 0.39, "isotope": "55Mn", "quadrupole_coupling_size_MHz": 16.1, "highest_NQR_line_MHz": 4.69}, "Mn2": {"Vzz_1e21_V_per_m2": -1.65, "asymmetry": 0.64, "isotope": "55Mn", "quadrupole_coupling_size_MHz": 13.1, "highest_NQR_line_MHz": 3.69}, "Co": {"Vzz_1e21_V_per_m2": -2.65, "asymmetry": 0.3, "Vzz_axis": "at right angles to c", "isotope": "59Co", "quadrupole_coupling_size_MHz": 26.9, "highest_NQR_line_MHz": 5.71}, "Ni": {"Vzz_1e21_V_per_m2": -4.72, "asymmetry": 0.13, "isotope": "61Ni", "quadrupole_coupling_size_MHz": 18.5, "highest_NQR_line_MHz": 9.27}}}, "structure": {"cell": {"a": 5.194, "c": 3.772}, "sites": [["Mn", "2e", 0, 0.5, 0.5], ["Mn", "4j", 0.25, 0.25, 0], ["Co", "1b", 0, 0, 0.5], ["Ni", "1d", 0.5, 0.5, 0.5]], "relaxed_in": "r²SCAN", "starting_structure": "a calculated one from the Alexandria database"}, "ground_state": {"method": "r²SCAN", "program": "our DFT code", "energy_above_hull_meV_per_atom": 66, "magnetic_order": "ferrimagnetic"}, "notes_on_the_results": {"notes": ["By Löwdin's projections, Co's d orbitals hold 7.91 electrons, and dxy + dx²−y² − (dxz + dyz)/2 − dz² is 0.00, with z along the axis of Vzz. These counts move charge from anions to cations, so they compare only between sites with like neighbours, and to about 0.03 electron. A positive imbalance makes Vzz more positive, but uneven p orbitals, which aren't counted, often outweigh it.", "At Mn1, Mn2 and Ni, a coarser mesh of k-points may change the gradient by up to a quarter, or by 0.04 × 10²¹ V/m² where it is small.", "The gradients are those of the magnetic state, whose order, uneven filling of the orbitals or slight distortion can give a site a gradient or an asymmetry that the structure's symmetry forbids. Where it makes a site's atoms differ, the largest is given. Vzz runs from −1.65 to −1.11 at Mn2. An NQR line leaves out the hyperfine field of that order, which would split it.", "The remaining notes are on the crystal's structure and ground state.", "In its magnetic order, a distortion strains the crystal by up to 2.5% and shifts atoms by up to 0.06 Å, which is averaged out in the structure that is given."]}, "run_times": {"this_property": ["Our DFT code, r²SCAN single point with electric field gradients, 2 runs (8 atoms, spin-polarised): 59 s (1,728 k-points) and 1.8 min (3,840 k-points) on 16 vCPUs (AMD EPYC).", "Our DFT code, r²SCAN single point (8 atoms, 900 k-points, spin-polarised): 43 s on 16 vCPUs (AMD EPYC).", "Together these used 56 vCPU-minutes."]}}